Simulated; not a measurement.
{"formula": "Hf2ZrSi2", "space_group": "P4/mbm", "property": "plasma frequency and Fermi velocity", "method": {"name": "r²SCAN", "program": "The DFT code and BoltzTraP2 26.3.1", "known_error": "In our tests on 28 metals, its plasma frequencies missed the measured ones by 13% in the median and were mostly too high, most of all in the magnets Fe and FeSn, at 1.7 and 2.6 times the measured."}, "notes": ["BoltzTraP2 interpolated the bands from 125 irreducible k-points. The sums over the Fermi surface are at 300 K, without spin–orbit coupling. The plasma frequency is Drude's, unscreened. All electrons are taken to have one mean free path λ, which isn't calculated. Correlations that make electrons heavier are left out."], "values": {"plasma_frequency_eV": 3.71, "rms_fermi_velocity_1e5_m_per_s": 3.73, "resistivity_times_mean_free_path_1e-16_ohm_m2": 13.8, "lowest_plasma_frequency_eV": 3.5, "highest_plasma_frequency_eV": 4.1, "resistivity_times_mean_free_path_along_best_axis_1e-16_ohm_m2": 11.3, "resistivity_times_mean_free_path_along_worst_axis_1e-16_ohm_m2": 15.6}, "structure": {"cell": {"a": 7.053, "c": 3.657}, "sites": [["Hf", "4g", 0.1737, 0.6737, 0], ["Zr", "2b", 0, 0, 0.5], ["Si", "4h", 0.3775, 0.8775, 0.5]], "relaxed_in": "r²SCAN", "starting_structure": "a calculated one from the Open Quantum Materials Database"}, "ground_state": {"method": "r²SCAN", "program": "dft", "energy_above_hull_meV_per_atom": 23, "magnetic_order": "none"}, "notes_on_the_results": {"notes": ["The plasma frequency is 3.50 eV in the ab plane and 4.10 along c, with a root mean square of 3.71. On their own k-mesh, these sums have 0.69 states per eV and atom at the Fermi level.", "The resistivity times λ is 15.6 × 10⁻¹⁶ Ω m² in the ab plane and 11.3 along c, with a harmonic mean of 13.8."]}, "run_times": {"this_property": ["r²SCAN single point with band energies (10 atoms, 224 k-points, bands at 54 k-points): 22 s on 4 vCPUs (AMD EPYC).", "r²SCAN single point with band energies, 2 runs (10 atoms, 224 k-points): 11 s (bands at 125 k-points) and 14 s (bands at 320 k-points) on 16 vCPUs (AMD EPYC).", "BoltzTraP2, band interpolation and Boltzmann transport, 2 runs (10 atoms, 6 bands): 3 s (54 irreducible k-points) and 3 s (125 irreducible k-points) on 4 vCPUs (Intel Xeon).", "Together these used 8.5 vCPU-minutes."]}}